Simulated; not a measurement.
{"formula": "HfTiSnC", "space_group": "P6_3mc", "property": "electric field gradients and quadrupole couplings", "method": {"name": "r²SCAN", "program": "dft", "known_error": "In our tests on 74 crystals, 83 quadrupole couplings of various elements lay typically 10% from the measured ones, and within 25% four times in five, though small ones can be far off."}, "notes": ["The gradients are for atoms at rest. Vzz is the tensor's principal value of largest size. A coupling is the size of eQVzz/h, for the isotope's tabulated quadrupole moment Q (Stone, IAEA, INDC(NDS)-0833, 2021).", "Spin–orbit coupling is left out, which can move the gradients at and beside Hf and Sn. In our tests it moved some heavy elements' by next to nothing, and Bi's in Bi₂Se₃ by over half."], "caution": "Some of these results are doubtful; see the notes after them.", "values": {"sites": {"Hf": {"Vzz_1e21_V_per_m2": 12.1, "asymmetry": 0.0, "isotope": "177Hf", "quadrupole_coupling_size_MHz": 988, "highest_NQR_line_MHz": 212}, "Ti": {"Vzz_1e21_V_per_m2": 1.63, "asymmetry": 0.0, "Vzz_axis": "along c", "isotope": "49Ti", "quadrupole_coupling_size_MHz": 9.71, "highest_NQR_line_MHz": 2.08}, "Sn": {"Vzz_1e21_V_per_m2": -29.0, "asymmetry": 0.0}, "C": {"Vzz_1e21_V_per_m2": 0.17, "asymmetry": 0.0}}}, "structure": {"cell": {"a": 3.254, "c": 14.081}, "sites": [["Hf", "2b", "1/3", "2/3", 0], ["Ti", "2b", "1/3", "2/3", 0.3343], ["Sn", "2b", "1/3", "2/3", 0.6726], ["C", "2a", 0, 0, 0.4114]], "relaxed_in": "r²SCAN", "starting_structure": "a calculated one from the Open Quantum Materials Database"}, "ground_state": {"method": "r²SCAN", "program": "dft", "energy_above_hull_meV_per_atom": 19, "magnetic_order": "none"}, "notes_on_the_results": {"notes": ["At Hf, Sn and C, a coarser mesh of k-points may change the gradient by up to a quarter, or by 0.04 × 10²¹ V/m² where it is small."]}, "run_times": {"this_property": ["r²SCAN single point with electric field gradients (8 atoms, 3,750 k-points): 21 s on 16 vCPUs (AMD EPYC).", "r²SCAN single point with electric field gradients (8 atoms, 2,000 k-points): 40 s on 4 vCPUs (AMD EPYC).", "Together these used 8.3 vCPU-minutes."]}}